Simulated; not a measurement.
{"material": "amorphous SiO₂/largely crystalline HfO₂ with an oxide layer of 75% Li and 25% Sc", "family": "dipole layers between amorphous silica and largely crystalline hafnia", "design": {"dopant": "Li", "codopant": "Sc", "share": 25}, "added_cations_1e14_per_cm2": {"Li": 5.44, "Sc": 1.81}, "method": "Learned potentials made this structure. NEP89 quenched the two films, and PET-MAD relaxed them, and then, with every mass set to 25 u, melted the middle of the stack at 5000 K, held it at 3200 K for 4.5 ps, cooled it to 1400 K in 9 ps and then to 100 K, and relaxed it. r²SCAN at 500 eV (PAW, Γ point, dipole correction) then relaxed it for up to 12 steps, towards 0.12 eV/Å. Atoms tagged 0 stayed where the potentials put them, and those tagged 2 moved as one body. The undoped stacks' and crystalline oxides' values were calculated beforehand in the DFT code, with the same PAW files. A threshold shift is the vacuum step of a blank, which is the same stack with a layer of HfO₂, less this stack's.", "check_against_measurements": "This method missed its check: for six elements, differences between mean shifts were 0.32 V off, where 0.25 was allowed and predicting no change gives 0.44. That supports a large change's direction, and not its size. The other quantities are unchecked. No measured shift was compared for Li. Measured with Sc alone, in other stacks: −0.05 V for a whole film of its oxide, with fixed charge taken out (Adachi et al., ECS Transactions 11(4), 157, 2007).", "limits": "There is no silicon channel, gate metal or fixed charge, and the layer was put at the interface by hand. The potentials have no explicit long-range electrostatics. PET-MAD's energies favour large dipoles more than r²SCAN's do, so it probably exaggerates differences between layers. The slab's free faces can set its gap. The melt's height is fixed by an assumed volume for each oxide, which the added thickness mostly repeats.", "note": "This is one small glass. Its step scatters from glass to glass by 0.6 to 1.2 V, depending on the layer, so only the mean of many is a prediction. A state's shares are as the DFT code divides it among the atoms, and another division would give other shares.", "zero_of_the_shifts": "The blank only adds HfO₂ to HfO₂, which should shift nothing, yet its vacuum step lies 0.26 ± 0.05 V from that of the stack with no layer, for an unknown cause. So the zero of these shifts is unsure by about that much, and those from the blank were mostly more negative than the measured ones.", "threshold_shift_of_all_cells_V": {"mean": -0.676, "standard_error": 0.066, "cells": 127, "mean_from_the_stack_with_no_layer": -0.414}, "r2SCAN": {"vacuum_step_hafnia_less_silica_eV": -1.464, "slab_gap_eV": 3.963, "highest_filled_state_shares": {"Si": 0.04, "O": 0.93, "Hf": 0.0, "Li": 0.03, "Sc": 0.0}, "lowest_empty_state_shares": {"Si": 0.0, "O": 0.41, "Hf": 0.59, "Li": 0.0, "Sc": 0.0}, "threshold_shift_V": -0.558, "largest_force_left_eV_per_angstrom": 0.174, "dopants": {"Li": {"effective_coordination_number": 2.75, "oxygen_bond_angstrom": 1.935, "share_of_its_oxygens_on_Si": 0.67, "share_of_its_oxygens_on_Hf": 0.4}, "Sc": {"effective_coordination_number": 4.24, "oxygen_bond_angstrom": 2.019, "share_of_its_oxygens_on_Si": 0.44, "share_of_its_oxygens_on_Hf": 0.67}}, "Si_O_Si_bridges": 39, "oxygens_on_one_Si": 18, "O_O_bonds": 0}, "structure_from_the_learned_potentials": {"cell_angstrom": [10.5, 10.5, 28.0], "elements": "Si O Si O Si O Si Si O O O Si O Si O O O Si O O O O Si O Si O O O O Si O O O O O O Si Si Si Si Si O O O O O Si O O O O O O O O O Si O O O Si Si O O O Si O Si O O Si Si O O Hf Hf O O Hf O Hf O O O O Hf Hf O Hf O Hf O O Hf O O O O O Hf O Hf O O O O Hf O O O O Hf O O Hf O O Hf Hf O O Hf O Hf Hf O Hf O O O Hf O O O Hf O O O O O O Hf Hf O O Li O Sc Li O Li Li O O Sc Li O Li", "tags": "01010000111111011111110110011001001011101000011110000010000101001101001012122112212112211222111221112121111122121111221112221212122122122212122211111111111111", "positions_angstrom": [[3.743, 9.258, 7.355], [5.671, 7.674, 14.819], [0.996, 9.025, 6.513], [4.319, 4.833, 10.22], [5.669, 6.847, 7.521], [3.729, 0.395, 7.568], [1.188, 6.043, 6.194], [9.689, 3.949, 5.962], [0.245, 7.177, 12.538], [6.435, 0.797, 15.442], [0.796, 10.442, 13.302], [10.487, 0.793, 9.721], [1.602, 8.113, 10.635], [3.884, 5.168, 11.753], [6.398, 7.084, 8.946], [9.078, 5.798, 13.868], [8.59, 3.141, 11.485], [9.904, 4.398, 13.971], [0.023, 4.6, 10.079], [9.403, 10.418, 10.476], [3.792, 2.634, 16.753], [0.247, 4.0, 12.621], [3.985, 4.706, 6.315], [2.323, 1.754, 14.389], [7.9, 2.634, 12.925], [5.349, 4.508, 5.389], [6.988, 3.467, 7.223], [5.722, 2.659, 10.855], [3.866, 3.685, 12.459], [10.188, 5.199, 8.628], [9.614, 4.097, 7.59], [0.346, 2.145, 10.599], [8.946, 6.193, 8.912], [3.477, 3.138, 6.553], [4.901, 6.146, 12.603], [4.702, 2.614, 8.635], [5.629, 4.768, 18.085], [9.75, 7.308, 13.807], [5.345, 3.708, 9.662], [4.295, 1.884, 7.251], [10.207, 3.476, 11.193], [2.595, 9.152, 6.205], [4.532, 5.652, 7.565], [8.241, 4.316, 5.257], [0.747, 9.041, 8.124], [2.423, 5.844, 11.72], [1.755, 7.316, 12.027], [7.493, 6.46, 11.224], [0.058, 7.7, 15.126], [8.18, 1.117, 6.219], [0.695, 7.567, 5.846], [9.844, 1.242, 8.228], [0.072, 10.287, 6.025], [0.232, 5.026, 5.376], [1.522, 0.128, 9.808], [2.716, 5.594, 5.79], [6.854, 4.629, 6.071], [5.634, 1.477, 6.438], [7.288, 1.22, 8.629], [9.228, 3.009, 17.152], [9.772, 1.103, 6.577], [1.112, 0.673, 14.675], [5.046, 8.304, 7.018], [3.22, 8.6, 8.748], [6.783, 4.528, 9.485], [7.461, 6.059, 9.676], [6.85, 6.189, 6.581], [1.782, 9.08, 9.38], [0.929, 5.877, 7.805], [10.278, 2.436, 5.778], [5.101, 2.639, 12.37], [7.044, 1.832, 7.133], [6.229, 3.406, 17.381], [3.043, 3.081, 20.73], [5.449, 1.424, 17.007], [1.794, 6.573, 22.317], [5.897, 4.828, 22.741], [7.894, 1.025, 13.022], [3.086, 10.078, 18.647], [0.648, 4.824, 22.743], [1.795, 3.076, 22.317], [4.693, 1.158, 12.799], [8.292, 3.075, 20.731], [6.977, 1.167, 18.361], [8.757, 6.097, 16.912], [9.706, 8.324, 21.213], [7.044, 3.076, 22.317], [4.263, 4.509, 18.942], [2.92, 2.875, 18.572], [0.65, 8.324, 22.737], [4.457, 8.328, 21.212], [5.572, 10.077, 20.927], [3.308, 5.1, 14.864], [3.858, 6.875, 14.385], [4.461, 10.116, 17.068], [0.65, 1.326, 22.74], [8.291, 6.579, 20.73], [9.422, 1.357, 19.126], [1.127, 6.386, 17.512], [6.751, 7.367, 12.884], [3.091, 4.829, 22.689], [8.049, 6.703, 18.585], [0.32, 6.572, 20.927], [6.397, 3.195, 13.194], [4.316, 8.381, 18.986], [8.488, 8.256, 13.476], [8.249, 10.013, 18.59], [9.294, 8.265, 19.112], [0.322, 3.076, 20.926], [3.041, 10.075, 20.729], [6.114, 9.035, 12.332], [9.707, 4.824, 21.214], [1.377, 3.419, 17.372], [9.506, 4.822, 19.092], [0.086, 1.373, 17.329], [1.451, 10.269, 16.054], [8.342, 1.329, 22.688], [1.793, 10.074, 22.314], [5.134, 8.13, 17.132], [4.282, 1.376, 19.06], [9.31, 10.351, 17.02], [9.707, 1.326, 21.213], [5.899, 1.326, 22.742], [7.043, 6.577, 22.316], [7.976, 3.035, 18.656], [3.092, 8.326, 22.687], [1.334, 8.194, 16.549], [3.091, 1.328, 22.682], [6.984, 8.455, 17.962], [8.338, 4.827, 22.685], [4.457, 4.827, 21.213], [1.74, 1.167, 18.565], [8.342, 8.326, 22.689], [8.291, 10.078, 20.731], [10.354, 4.933, 17.187], [5.571, 3.076, 20.928], [3.042, 6.576, 20.73], [5.9, 8.329, 22.74], [6.923, 4.949, 19.083], [0.318, 10.075, 20.927], [5.553, 6.151, 17.282], [4.459, 1.326, 21.211], [7.045, 10.076, 22.318], [5.57, 6.578, 20.926], [2.706, 7.953, 13.164], [8.498, 1.182, 15.274], [0.438, 4.484, 15.19], [6.185, 0.078, 13.565], [2.511, 0.767, 12.652], [10.415, 1.584, 15.314], [7.618, 2.5, 9.893], [1.785, 6.997, 19.216], [3.264, 7.794, 16.135], [8.751, 3.27, 14.134], [2.386, 3.469, 15.39], [9.627, 10.195, 12.371], [1.596, 8.836, 18.417], [7.818, 10.278, 9.572]]}, "structure_after_r2SCAN": {"cell_angstrom": [10.5, 10.5, 28.0], "elements": "Si O Si O Si O Si Si O O O Si O Si O O O Si O O O O Si O Si O O O O Si O O O O O O Si Si Si Si Si O O O O O Si O O O O O O O O O Si O O O Si Si O O O Si O Si O O Si Si O O Hf Hf O O Hf O Hf O O O O Hf Hf O Hf O Hf O O Hf O O O O O Hf O Hf O O O O Hf O O O O Hf O O Hf O O Hf Hf O O Hf O Hf Hf O Hf O O O Hf O O O Hf O O O O O O Hf Hf O O Li O Sc Li O Li Li O O Sc Li O Li", "tags": "01010000111111011111110110011001001011101000011110000010000101001101001012122112212112211222111221112121111122121111221112221212122122122212122211111111111111", "positions_angstrom": [[3.743, 9.258, 7.355], [5.64, 7.161, 14.969], [0.996, 9.025, 6.513], [4.336, 4.811, 10.185], [5.669, 6.847, 7.521], [3.729, 0.395, 7.568], [1.188, 6.043, 6.194], [9.689, 3.949, 5.962], [0.168, 7.044, 12.466], [6.598, 0.596, 15.314], [0.985, 10.148, 13.162], [10.533, 0.748, 9.674], [1.612, 8.105, 10.666], [3.835, 5.079, 11.7], [6.398, 7.084, 8.946], [9.225, 5.437, 13.886], [8.63, 3.21, 11.443], [10.061, 4.062, 13.97], [0.07, 4.595, 10.068], [9.493, 10.293, 10.386], [3.986, 2.131, 16.755], [0.39, 3.794, 12.593], [3.985, 4.706, 6.315], [2.347, 1.464, 14.385], [7.93, 2.53, 12.793], [5.349, 4.508, 5.389], [6.988, 3.467, 7.223], [5.791, 2.659, 10.825], [3.86, 3.579, 12.376], [10.188, 5.199, 8.628], [9.614, 4.097, 7.59], [0.335, 2.1, 10.542], [8.946, 6.193, 8.912], [3.477, 3.138, 6.553], [4.828, 5.996, 12.623], [4.702, 2.614, 8.635], [5.867, 4.186, 18.177], [9.757, 6.993, 13.814], [5.38, 3.703, 9.636], [4.295, 1.884, 7.251], [10.26, 3.446, 11.15], [2.595, 9.152, 6.205], [4.532, 5.652, 7.565], [8.241, 4.316, 5.257], [0.747, 9.041, 8.124], [2.375, 5.75, 11.631], [1.706, 7.214, 12.02], [7.45, 6.393, 11.24], [0.141, 7.333, 15.096], [8.18, 1.117, 6.219], [0.695, 7.567, 5.846], [9.844, 1.242, 8.228], [0.072, 10.287, 6.025], [0.232, 5.026, 5.376], [1.579, 0.123, 9.774], [2.716, 5.594, 5.79], [6.854, 4.629, 6.071], [5.634, 1.477, 6.438], [7.288, 1.22, 8.629], [9.388, 2.399, 17.087], [9.772, 1.103, 6.577], [1.235, 0.262, 14.601], [5.046, 8.304, 7.018], [3.22, 8.6, 8.748], [6.802, 4.526, 9.447], [7.456, 6.049, 9.673], [6.85, 6.189, 6.581], [1.787, 9.056, 9.392], [0.929, 5.877, 7.805], [10.278, 2.436, 5.778], [5.144, 2.593, 12.323], [7.044, 1.832, 7.133], [6.443, 2.863, 17.401], [3.22, 2.46, 20.724], [5.653, 0.906, 16.979], [1.972, 5.952, 22.31], [6.075, 4.207, 22.734], [7.841, 0.941, 12.621], [3.34, 9.495, 18.649], [0.825, 4.203, 22.737], [1.972, 2.454, 22.31], [4.729, 1.107, 12.726], [8.47, 2.454, 20.725], [7.251, 0.542, 18.22], [8.829, 5.488, 16.999], [9.883, 7.702, 21.206], [7.222, 2.455, 22.311], [4.462, 3.939, 18.95], [3.109, 2.304, 18.566], [0.827, 7.703, 22.731], [4.634, 7.706, 21.206], [5.749, 9.456, 20.921], [3.347, 4.776, 14.902], [3.747, 6.591, 14.464], [4.737, 9.581, 17.052], [0.827, 0.705, 22.733], [8.469, 5.958, 20.724], [9.634, 0.753, 19.077], [1.145, 5.978, 17.504], [6.669, 7.123, 12.958], [3.268, 4.208, 22.683], [8.011, 6.156, 18.58], [0.498, 5.951, 20.921], [6.453, 3.124, 13.174], [4.489, 7.8, 18.986], [8.411, 7.861, 13.64], [8.527, 9.385, 18.586], [9.387, 7.6, 19.133], [0.5, 2.455, 20.92], [3.218, 9.454, 20.723], [5.981, 8.807, 12.549], [9.884, 4.203, 21.207], [1.57, 2.944, 17.402], [9.737, 4.074, 19.1], [0.315, 0.757, 17.304], [1.705, 9.862, 15.944], [8.519, 0.708, 22.682], [1.97, 9.453, 22.308], [5.281, 7.593, 17.071], [4.488, 0.801, 19.06], [9.965, 9.41, 17.239], [9.884, 0.705, 21.207], [6.076, 0.705, 22.736], [7.22, 5.955, 22.309], [8.207, 2.438, 18.651], [3.269, 7.705, 22.681], [1.212, 7.894, 16.672], [3.268, 0.706, 22.676], [7.156, 7.991, 17.883], [8.516, 4.206, 22.679], [4.634, 4.206, 21.207], [1.973, 0.61, 18.489], [8.519, 7.705, 22.683], [8.468, 9.456, 20.725], [10.508, 4.428, 17.244], [5.748, 2.455, 20.922], [3.219, 5.955, 20.724], [6.077, 7.708, 22.733], [7.138, 4.28, 19.205], [0.496, 9.454, 20.921], [5.933, 5.661, 17.518], [4.636, 0.705, 21.205], [7.222, 9.455, 22.312], [5.748, 5.957, 20.919], [2.633, 7.708, 13.24], [8.677, 1.602, 15.414], [0.543, 3.988, 15.226], [6.265, 0.021, 13.436], [2.68, 0.692, 12.616], [10.433, 0.962, 15.312], [7.642, 2.438, 9.919], [2.068, 6.493, 19.138], [3.252, 7.405, 16.264], [8.885, 2.921, 14.05], [2.555, 3.09, 15.47], [9.836, 10.041, 12.224], [1.775, 8.356, 18.526], [7.938, 10.232, 9.416]]}, "run_times": ["melt and quench of 2 cells with the learned potential PET-MAD, 64 runs (158 atoms): 2,094 to 6,253 s each on 4 vCPUs (AMD EPYC, Intel Xeon).", "r²SCAN relaxation, 127 runs (158 atoms): 86 to 1,004 s each on 16 vCPUs (AMD EPYC, Intel Xeon).", "HSE06 single point, 4 runs (158 atoms): 359 to 595 s each on 16 vCPUs (AMD EPYC, Intel Xeon)."]}